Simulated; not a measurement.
{"formula": "TaNbMoCr", "space_group": "F-43m", "property": "plasma frequency and Fermi velocity", "method": {"name": "r²SCAN", "program": "The DFT code and BoltzTraP2 26.3.1", "known_error": "In our tests on 28 metals, its plasma frequencies missed the measured ones by 13% in the median and were mostly too high, most of all in the magnets Fe and FeSn, at 1.7 and 2.6 times the measured."}, "notes": ["BoltzTraP2 interpolated the bands from 168 irreducible k-points. The sums over the Fermi surface are at 300 K, without spin–orbit coupling. The plasma frequency is Drude's, unscreened. All electrons are taken to have one mean free path λ, which isn't calculated. Correlations that make electrons heavier are left out.", "These are the figures of the magnetic order that is given, and can change much with that order.", "The remaining notes are on the crystal's structure and ground state.", "r²SCAN puts the magnetic metals Cr, Fe and Co too low in energy beside many of their compounds, so one that has been made can seem unstable, most of all where that element is among its competing phases.", "r²SCAN can give a metal moments that are too large, or that the real one lacks, and can choose the wrong order."], "caution": "The crystal's structure or ground state is in some doubt; see the notes after the results.", "structure": {"cell": {"a": 6.335}, "sites": [["Ta", "4a", 0, 0, 0], ["Nb", "4b", 0.5, 0.5, 0.5], ["Mo", "4c", 0.25, 0.25, 0.25], ["Cr", "4d", 0.75, 0.75, 0.75]], "relaxed_in": "r²SCAN", "starting_structure": "a calculated one from the Alexandria database"}, "values": {"plasma_frequency_eV": 6.12, "rms_fermi_velocity_1e5_m_per_s": 5.52, "resistivity_times_mean_free_path_1e-16_ohm_m2": 7.68}, "ground_state": {"method": "r²SCAN", "program": "dft", "energy_above_hull_meV_per_atom": 111, "magnetic_order": "antiferromagnetic"}, "notes_on_the_results": {"notes": ["On their own k-mesh, these sums have 0.75 states per eV and atom at the Fermi level.", "The remaining notes are on the crystal's structure and ground state.", "In its magnetic order, a distortion strains the crystal by up to 0.5%, which is averaged out in the structure that is given."]}, "run_times": {"this_property": ["r²SCAN single point with band energies, 3 runs (8 atoms, 720 k-points, spin-polarised): from 25 s (bands at 168 k-points) to 92 s (bands at 320 k-points) on 16 vCPUs (Intel Xeon), summing to 2.5 min.", "BoltzTraP2, band interpolation and Boltzmann transport, 2 runs (8 atoms, 16 bands): 9 s (72 irreducible k-points) and 9 s (168 irreducible k-points) on 4 vCPUs (AMD EPYC).", "Together these used 41 vCPU-minutes."]}}